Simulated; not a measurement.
{"formula": "Mg2In3Sn3", "space_group": "Pmmm", "property": "surface energy and work function", "of": {"face": "(0 0 1)", "terminations": ["InSn, with MgIn at 2.20 Å beneath it as cut", "MgIn, with 2 Sn at 2.22 Å beneath it as cut"]}, "method": {"name": "r²SCAN on a slab", "program": "dft", "known_error": "In our r²SCAN tests, work functions were 0.2 eV too low on average and up to 0.7 (37 faces of 16 crystals), and five elements' mean surface energies within 21% of measurement; compounds' are untested."}, "notes": ["The surface stress is rough: in our test on one face of a metal, it went from 0.8 to 1.9 N/m with the mesh and the thickness.", "The cut breaks 8.8 In–In (3.13 Å), 8.8 In–Sn (3.34 Å), 8.8 Mg–In (3.35 Å) and 8.8 Mg–Sn (3.14 Å) bonds per nm², for the two new faces together.", "The slab's two sides differ, so its energy and stress are their means, and any pair of numbers is in the order of the terminations.", "The slab is bare and stoichiometric. A learned potential (PET-OMat) chose its cut and starting positions, from which r²SCAN relaxed it, with its middle held. A reconstruction may have been missed, and no other thickness was tried.", "The values leave out spin–orbit coupling.", "The remaining notes are on the crystal's structure and ground state.", "r²SCAN puts grey tin, the reference for Sn, about 0.1 eV per atom too far below white tin, the metal (against the real difference in Mehl et al., arXiv:2010.07168). So a metal's formation energy can be about 0.1 eV too high for each Sn atom, as our fit to measured intermetallics also finds, with a wide scatter. That changes its energy above the hull only where elemental Sn is a competing phase."], "values": {"mean_surface_energy_J_per_m2": 0.53, "work_function_eV": [4.22, 3.91], "mean_tensile_surface_stress_averaged_over_directions_N_per_m": 1.4, "outer_atoms_move_out_from_slab_middle_A": [{"In": 0.17, "Sn": -0.15}, {"Mg": -0.17, "In": 0.17}]}, "structure": {"cell": {"a": 4.48, "b": 5.054, "c": 8.83}, "sites": [["Mg", "2q", 0, 0, 0.2495], ["In", "1e", 0, 0.5, 0], ["In", "2t", 0.5, 0.5, 0.2479], ["Sn", "1b", 0.5, 0, 0], ["Sn", "1d", 0.5, 0, 0.5], ["Sn", "1g", 0, 0.5, 0.5]], "relaxed_in": "r²SCAN", "starting_structure": "a calculated one from the Alexandria database", "slab": {"atoms": 16, "thickness_A": 17.7, "surface_cell": {"a": 4.48, "b": 5.05, "gamma": 90.0}}}, "ground_state": {"method": "r²SCAN", "program": "dft", "energy_above_hull_meV_per_atom": 106, "magnetic_order": "none"}, "notes_on_the_results": {"notes": ["Another cut of this face gives 0.52 J/m², as the mean of its two sides.", "Another cut of this face gives 0.48 J/m²."]}, "run_times": {"this_property": ["The learned potential PET-OMat, first guess at the structure, which DFT may not use (8 atoms): 13 s on 4 vCPUs (AMD EPYC).", "The learned potential PET-OMat, screening and relaxations of candidate slabs, 3 runs (at most 112 atoms): from 20 s (1 face) to 3.1 min (12 faces) on 16 vCPUs (AMD EPYC), summing to 4.0 min.", "r²SCAN relaxation in a fixed cell, 6 runs (cell with vacuum): from 15 s (16 atoms, 72 k-points, 4 steps) to 2.1 min (40 atoms, 24 k-points, 7 steps) on 16 vCPUs, summing to 6.3 min.", "r²SCAN single point, 10 runs: from 8 s (8 atoms, 1,183 k-points) to 2.0 min (40 atoms, 40 k-points, cell with vacuum) on 16 vCPUs, summing to 8.2 min.", "Together these used 4.9 vCPU-hours.", "These runs were for 6 cuts of its faces together."]}}